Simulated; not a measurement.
{"material": "amorphous As₄₆Ge₂₁Se₃₃", "nominal_atomic_percent": {"As": 46.0, "Ge": 21.0, "Se": 33.0}, "how_its_cells_were_made": "A learned potential (a NEP) cooled 6 melts of about 100 atoms (starting temperature 1200 K) at 0.7 K/ps, under 0.3 GPa, and another, PET-MAD, annealed them. VASP, in r²SCAN+rVV10 without spin, then relaxed each glass's atoms and volume at 0 K. The melts were cooled under a load, which was chosen to bring six trial glasses near their measured densities. So fast a quench leaves more disorder than a real glass has, and the composition may really crystallise or unmix.", "cell": "Number 3 of 6. One cell's values scatter about the glass's.", "atoms_in_the_cell": {"As": 46, "Ge": 21, "Se": 33}, "structure": {"method": "A learned potential's quench, last relaxed in r²SCAN+rVV10 by our DFT code.", "cubic_cell_side_angstrom": 14.004, "positions_angstrom": {"As": [[5.38, 11.86, 12.72], [11.83, 12.36, 12.21], [1.01, 3.06, 13.62], [8.21, 7.97, 3.09], [8.8, 6.9, 5.24], [13.55, 1.61, 12.24], [8.7, 3.36, 3.18], [0.34, 10.72, 10.69], [13.83, 3.27, 10.4], [10.06, 4.79, 4.76], [12.51, 12.21, 9.83], [13.7, 7.16, 6.29], [1.94, 0.68, 4.51], [6.6, 9.67, 12.73], [9.17, 10.25, 3.56], [2.87, 11.43, 6.38], [11.68, 5.71, 3.11], [13.29, 5.46, 11.67], [5.69, 11.09, 9.22], [4.72, 11.52, 1.13], [4.13, 7.64, 0.45], [1.19, 7.06, 11.19], [11.64, 13.88, 6.75], [3.25, 11.02, 8.81], [5.82, 9.32, 1.06], [1.64, 5.98, 2.88], [12.03, 7.66, 4.57], [8.75, 1.31, 4.6], [13.5, 12.81, 5.54], [7.92, 13.92, 11.74], [13.75, 8.5, 9.71], [0.6, 11.73, 7.41], [11.64, 8.53, 11.02], [6.53, 5.98, 5.32], [1.64, 8.46, 2.89], [1.78, 8.45, 0.46], [11.97, 13.19, 2.91], [9.58, 10.94, 5.97], [3.06, 13.39, 9.65], [11.79, 11.31, 4.57], [4.97, 7.73, 4.49], [12.81, 10.11, 12.57], [1.9, 3.74, 6.41], [3.03, 2.88, 4.32], [3.3, 13.89, 6.42], [1.39, 0.06, 8.01]], "Ge": [[6.45, 3.92, 3.94], [5.66, 6.41, 12.64], [9.38, 11.97, 12.11], [6.6, 5.45, 7.74], [8.82, 12.96, 8.36], [10.26, 7.21, 1.85], [10.09, 5.96, 9.31], [13.45, 3.3, 6.29], [1.74, 0.59, 11.46], [2.59, 10.74, 0.17], [4.03, 6.35, 2.59], [11.07, 10.27, 9.39], [11.14, 0.84, 4.56], [3.85, 5.34, 10.05], [6.66, 7.53, 9.05], [9.65, 4.22, 12.97], [8.22, 13.68, 2.81], [2.07, 0.08, 1.05], [8.31, 1.48, 13.62], [1.62, 5.94, 5.32], [13.23, 9.37, 3.17]], "Se": [[8.66, 4.4, 7.86], [8.82, 10.91, 9.97], [10.98, 9.34, 7.21], [11.69, 9.04, 1.3], [12.62, 2.66, 4.16], [7.21, 11.73, 3.78], [3.93, 4.66, 12.27], [6.73, 0.73, 1.29], [9.42, 0.68, 10.08], [10.08, 13.01, 1.48], [3.34, 7.42, 6.19], [10.47, 2.34, 0.22], [5.22, 2.31, 5.2], [6.46, 9.41, 7.6], [3.39, 13.54, 2.95], [13.35, 4.78, 13.97], [5.44, 4.55, 1.9], [9.86, 6.53, 13.57], [6.31, 13.09, 8.16], [10.61, 3.97, 10.83], [3.44, 0.71, 13.23], [4.7, 7.6, 10.46], [8.72, 10.3, 13.68], [12.56, 5.3, 7.29], [3.41, 10.69, 11.93], [0.72, 12.19, 0.47], [12.4, 1.86, 7.88], [0.59, 1.82, 1.67], [7.37, 3.52, 12.79], [4.93, 3.95, 8.46], [2.19, 2.57, 10.14], [8.33, 7.18, 10.63], [1.73, 5.87, 9.16]]}}, "density": {"method": "The volume that VASP's r²SCAN+rVV10 gave after the learned potential's quench.", "known_error": "It was about 4% under the measured density in 32 chalcogenide glasses and films.", "g_per_cm3": 4.58}, "thermal_conductivity": {"method": "Calculated by the harmonic theory of Allen and Feldman, in r²SCAN+rVV10 without spin, by our plane-wave PAW DFT code. That relaxed the cell's atoms again at its volume, to 0.003 eV/Å, and found its force constants by perturbation theory, at 300 eV and Γ. They were interpolated to 4×4×4 wavevectors, with the long-ranged forces of the Born charges. A mode's diffusivity sums its couplings to the others by the heat flux, and we gave that sum's delta function a Gaussian's standard deviation of 0.44 meV, which is four spacings of the lower half of the modes. The modes have Bose–Einstein statistics, and the structure is frozen at every temperature. Anharmonicity, the long free paths of sound waves, any electrons' heat and a film's interfaces are left out.", "known_error": "It usually reads low, and it failed its check on changes. For about 35 chalcogenide glasses and films at room temperature, it gave a median of about 0.75 of the measured value, and 0.6 to 1.15 for eight in ten. Most bulk selenides read about 0.7, as did Ge₂Sb₂Te₅, the best-measured film, while one laboratory's films and two Te-rich glasses mostly read high. It followed the changes among bulk Ge–Ga–Se glasses, but among like tellurides it did worse than assuming none. Other temperatures are unchecked, and many such glasses soften or crystallise below 600 K.", "at_300_k_w_per_m_k": 0.163, "along_x_y_and_z_at_300_k_w_per_m_k": [0.157, 0.168, 0.164], "by_temperature_w_per_m_k": {"100 K": 0.145, "150 K": 0.155, "200 K": 0.16, "250 K": 0.162, "300 K": 0.163, "400 K": 0.164, "500 K": 0.165, "600 K": 0.165}}, "dielectric_response": {"method": "Perturbation theory in r²SCAN+rVV10 by our DFT code, on one shifted k-point, with the ions' part from the harmonic modes at Γ. One soft mode can dominate that part in a cell.", "known_error": "These weren't checked against measurements, and defect levels in a quenched cell's gap can inflate them. In 99 chalcogenide cells the electronic constant was a median 6% above that of a method in VASP, and the static one 9%. In this cell, the program warned that the k-points may be too few for this response.", "electronic_dielectric_constant": 10.2, "static_dielectric_constant": 13.1, "mean_born_charges_e": {"As": 0.15, "Ge": 2.1, "Se": -1.55}}, "run_times": ["r²SCAN+rVV10 relaxation, perturbation theory with a field and Allen–Feldman sums in our DFT code (100 atoms): 1,101 s on 16 vCPUs (AMD EPYC)."]}